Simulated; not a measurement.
{"formula": "RhPtAu2Bi6", "space_group": "P2_1/c", "property": "Mössbauer parameters", "of": {"nucleus": "197Au"}, "method": {"name": "r²SCAN+rVV10", "program": "dft", "known_error": "Those of linear gold(I) were 11 to 38% too small, and those of square-planar gold(III) up to 1.9 mm/s off, most of all where the measured one is near zero."}, "notes": ["Spin–orbit coupling is left out, which can move the gradients at and beside Pt, Au and Bi. In our tests it moved some heavy elements' by next to nothing, and Bi's in Bi₂Se₃ by over half.", "Where the asymmetry is near 1, the signs and Vzz's axis say little."], "values": {"sites": {"Au": {"isomer_shift_mm_per_s": null, "quadrupole_splitting_mm_per_s": 0.8, "Vzz_1e21_V_per_m2": 6.79, "asymmetry": 0.84, "Vzz_axis": "at 45° to its shortest bond (to Bi)"}}}, "structure": {"cell": {"a": 7.374, "b": 6.849, "c": 12.09, "beta": 125.3}, "sites": [["Rh", "2a", 0, 0, 0], ["Pt", "2d", 0.5, 0, 0.5], ["Au", "4e", 0.1623, 0.1691, 0.701], ["Bi", "4e", 0.1004, 0.1724, 0.416], ["Bi", "4e", 0.2637, 0.6439, 0.4175], ["Bi", "4e", 0.4243, 0.5147, 0.7471]], "relaxed_in": "r²SCAN+rVV10", "starting_structure": "a calculated one from the Alexandria database"}, "ground_state": {"method": "r²SCAN+rVV10", "program": "dft", "energy_above_hull_meV_per_atom": 82, "magnetic_order": "none"}, "notes_on_the_results": {"notes": ["The parameters are for atoms at rest. Velocities are for the γ ray of 77.3 keV. The splitting has the sign of eQVzz, for the ground level's tabulated quadrupole moment Q of +547 mb (Stone, IAEA, INDC(NDS)-0833, 2021).", "At Au the isomer shift comes out as +2.33 mm/s.", "By Löwdin's projections in the DFT code, Au's d orbitals hold 9.66 electrons, and dxy + dx²−y² − (dxz + dyz)/2 − dz² is −0.02, with z along the axis of Vzz. These counts move charge from anions to cations, so they compare only between sites with like neighbours, and to about 0.03 electron. A positive imbalance makes Vzz more positive, but uneven p orbitals, which aren't counted, often outweigh it.", "The isomer shift is against a source in Pt, from the density at the nucleus by a straight line that is fitted to the measured shifts of 12 sites. It misses those by nearly a fifth of their range, so the shift isn't given as a value."]}, "run_times": {"this_property": ["r²SCAN+rVV10 single point with electric field gradients (20 atoms, 392 k-points): 2.0 min on 16 vCPUs (Intel Xeon).", "r²SCAN+rVV10 single point with electric field gradients on a coarser k-mesh as a check (20 atoms, 200 k-points): 31 s on 16 vCPUs (Intel Xeon).", "r²SCAN+rVV10 single point (20 atoms, 200 k-points): 32 s on 16 vCPUs (AMD EPYC).", "Together these used 49 vCPU-minutes."]}}